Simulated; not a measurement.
{"formula": "FrAs2", "space_group": "C2/m", "property": "spin–orbit splittings at the band edges", "method": {"name": "r²SCAN with spin–orbit coupling", "program": "dft", "known_error": "In our tests on 11 semiconductors with no atom heavier than tellurium, r²SCAN's split-off energies were typically 5% under the measured ones (in Carrier and Wei, arXiv:cond-mat/0403409), while its gaps are usually too narrow, and its spin splittings have had only one test against measurement (Sakano et al., arXiv:1205.3005)."}, "notes": ["The bands, and so the gap, were made self-consistent with spin–orbit coupling, with no atom moved.", "The crystal has an inversion, which with time reversal keeps every level twofold, so no band's spins are split.", "Coordinates of k are in the reciprocal axes of the conventional cell.", "The remaining notes are on the crystal's structure and ground state.", "Nearly all the compounds of Fr from which the hull is built are copies of like elements' compounds, so a missing competing phase is likelier than usual."], "caution": "The crystal's structure or ground state is in some doubt; see the notes after the results.", "values": {"r²SCAN_gap_without_the_coupling_eV": 0.64, "r²SCAN_gap_with_the_coupling_eV": 0.64, "valence_top_at": "near k = (0, 0.04, 0)", "conduction_bottom_at": "zone-boundary point k = (1, 0, −0.5)", "valence_spin_splitting_meV": 0, "valence_spin_splitting_coefficient_α_eV_Å": 0, "conduction_spin_splitting_meV": 0, "conduction_spin_splitting_coefficient_α_eV_Å": 0}, "structure": {"cell": {"a": 14.16, "b": 3.746, "c": 8.238, "beta": 108.1}, "sites": [["Fr", "4i", 0.1657, 0, 0.2023], ["As", "4i", 0.0834, 0, 0.6076], ["As", "4i", 0.4373, 0, 0.2112]], "relaxed_in": "r²SCAN+rVV10", "starting_structure": "a guess, made by putting other elements into another crystal's structure, with its cell estimated from like compounds, by learned potentials and a fit to DFT's volumes"}, "ground_state": {"method": "r²SCAN+rVV10", "program": "dft", "energy_above_hull_meV_per_atom": 37, "magnetic_order": "none"}, "notes_on_the_results": {"notes": ["Without the coupling, neither edge is a threefold level that lies clear of the other bands, so no split-off energy is given.", "The remaining notes are on the crystal's structure and ground state.", "At its size, the gap in r²SCAN+rVV10 is typically 20 to 40% too narrow, by our tests, and can be under half the real one."]}, "run_times": {"this_property": ["r²SCAN single point, 2 runs (6 atoms): 15 s (60 k-points) and 28 s (200 k-points) on 4 vCPUs (Intel Xeon).", "r²SCAN single point with band energies (6 atoms, 108 k-points, bands at 174 k-points): 14 s on 16 vCPUs (Intel Xeon).", "r²SCAN single point with band energies (6 atoms, 108 k-points, bands at 42 k-points): 24 s on 4 vCPUs (Intel Xeon).", "r²SCAN+SOC single point with band energies (6 atoms, 80 k-points, with a search for the band edges over many further k-points): 3.6 min on 16 vCPUs (Intel Xeon).", "Together these used 65 vCPU-minutes."]}}